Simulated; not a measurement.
{"formula": "Ti4ZnGaC2", "space_group": "P-6m2", "property": "optical response and colour of a metal", "method": {"name": "r²SCAN", "program": "dft", "known_error": "In our tests on 21 metals, its reflectance near 633 nm missed the measured one by 4 percentage points in the median, but by 19 to 28 in copper, TiN and AuAl₂, and in an earlier test by 38 in VN."}, "notes": ["The spectrum is that of independent particles, without local fields or spin–orbit coupling. The free electrons' damping isn't calculated, but taken as 0.1 eV. The transitions between bands are smeared by 0.1 eV, and their lifetimes, which would smooth peaks and dips, are left out.", "A reflectance is a flat surface's at normal incidence, and the colour is that of its mirror reflection in daylight. They and ε are means over polarisations. The film is free-standing and has that mean ε, and the sunlight is AM1.5G. The sphere is far smaller than the wavelength, and a value for a range is a mean over photon energy. The dip is the lowest clear local minimum from 390 to 750 nm, and its place is only rough.", "The lowest plasmon is taken as the first energy at which ε₁ rises through zero with an ε₂ under 2, or under 5 if that zero is sharp. The strongest peak of energy loss can lie far higher. Over 8 eV ε₁ often grazes zero, so the plasmon can be many eV wide, and another zero could have counted. Its energy hasn't been tested against measurement."], "structure": {"cell": {"a": 3.055, "c": 13.507}, "sites": [["Ti", "2g", 0, 0, 0.3371], ["Ti", "2h", "1/3", "2/3", 0.1669], ["Zn", "1a", 0, 0, 0], ["Ga", "1d", "1/3", "2/3", 0.5], ["C", "2i", "2/3", "1/3", 0.252]], "relaxed_in": "r²SCAN", "starting_structure": "a calculated one from the Open Quantum Materials Database"}, "values": {"unscreened_plasma_energy_of_free_electrons_eV": 3.98, "least_unscreened_plasma_energy_over_polarisations_eV": 1.71, "polarisation_of_plasmon_and_onset": "across c", "lowest_plasmon_eV": 16.41, "interband_onset_eV": null, "reflectance_percent": {"450 nm": 49, "550 nm": 45, "633 nm": 42, "650 nm": 41}, "permittivity_at_633_nm": {"ε1": 5.6, "ε2": 13}, "dip_in_reflectance": {"wavelength_nm": 660, "reflectance_percent": 41}, "interband_ε2": {"0.5 eV": 34, "0.75 eV": 31, "1 eV": 30, "1.25 eV": 22, "1.5 eV": 20, "2 eV": 14, "3 eV": 13, "5 eV": 11}, "colour_CIELAB": {"L*": 72, "a*": 0, "b*": -4, "C*": 4}, "sunlight_absorbed_by_an_opaque_piece_percent": 48, "daylight_through_a_10_nm_film_percent": 29, "width_of_hyperbolic_range_eV": 0.0, "absorption_of_a_small_sphere_in_water_um2_per_um3": {"400 to 700 nm": 14, "700 to 1350 nm": 6.7}, "mean_interband_ε2_from_800_to_2500_nm": 28}, "ground_state": {"method": "r²SCAN", "program": "dft", "energy_above_hull_meV_per_atom": 39, "magnetic_order": "none"}, "notes_on_the_results": {"notes": ["The free electrons' plasma energy is 3.98 eV (4.7 across c and 1.7 along c). The plasmon is given for light polarised across c, where the crystal conducts best. That polarisation's ε₁ first rises through zero at 1.75 eV, but with an ε₂ of 11 that is too damped to count as a plasmon. The lowest zero that is sharp, or has little loss, is the plasmon at 16.41 eV.", "Up to 8 eV, the mean ε₂ of the transitions between bands has local peaks of 17 at 2.7 eV and 14 at 4.4 eV. For light polarised across c, the ε₂ of the transitions between bands is already over 1 at 0.3 eV, the lowest energy that is looked at, so no onset is given. A clear window, in which it stays under 1 just above the plasmon, is looked for only where the plasmon lies under 5 eV.", "At 633 nm, depending on the polarisation, it reflects 41% across c and 44% along c, a contrast of 3 points.", "Between 0.5 and 5 eV, a small sphere of it in water absorbs with its most prominent peak at 3.88 eV, where its cross-section for each volume is 32 μm² per μm³ and ε is −0.09 + 12i for the polarisation that absorbs most. By 5 eV that cross-section has risen further, to 48. The sphere's plasmon needs ε₁ near −3.5 and a small ε₂.", "From 0.3 eV, the lowest energy that is looked at, to 1.75 eV, ε₁ is negative for one polarisation and positive for another, and that is the widest of several such stretches. But to count as hyperbolic it has to be larger in size than ε₂ in both, and no such range is 0.05 eV wide. Within that stretch it comes nearest at 1.24 eV, where ε is −9.4 + 24i across c and 14 + 19i along c."]}, "run_times": {"this_property": ["r²SCAN single point with independent-particle optics (8 atoms, 784 k-points, 97 bands, k·p interpolation between the k-points): 79 s on 4 vCPUs (AMD EPYC)."]}}